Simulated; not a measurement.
{"formula": "ScTi5Fe6", "space_group": "Immm", "property": "plasma frequency and Fermi velocity", "method": {"name": "r²SCAN", "program": "The DFT code and BoltzTraP2 26.3.1", "known_error": "In our tests on 28 metals, its plasma frequencies missed the measured ones by 13% in the median and were mostly too high, most of all in the magnets Fe and FeSn, at 1.7 and 2.6 times the measured."}, "notes": ["BoltzTraP2 interpolated the bands from 1513 irreducible k-points. The sums over the Fermi surface are at 300 K, without spin–orbit coupling. The plasma frequency is Drude's, unscreened. All electrons are taken to have one mean free path λ, which isn't calculated. Correlations that make electrons heavier are left out.", "The remaining notes are on the crystal's structure and ground state.", "r²SCAN puts the magnetic metals Cr, Fe and Co too low in energy beside many of their compounds, so one that has been made can seem unstable, most of all where that element is among its competing phases."], "structure": {"cell": {"a": 4.188, "b": 5.929, "c": 12.562}, "sites": [["Sc", "2a", 0, 0, 0], ["Ti", "2d", 0.5, 0, 0.5], ["Ti", "4i", 0, 0, 0.3339], ["Ti", "4j", 0.5, 0, 0.1683], ["Fe", "4h", 0, 0.2405, 0.5], ["Fe", "8l", 0, 0.2546, 0.1702]], "relaxed_in": "r²SCAN", "starting_structure": "a calculated one from the Alexandria database"}, "values": {"plasma_frequency_eV": 4.06, "rms_fermi_velocity_1e5_m_per_s": 6.44, "resistivity_times_mean_free_path_1e-16_ohm_m2": 19.6, "lowest_plasma_frequency_eV": 3.78, "highest_plasma_frequency_eV": 4.2, "resistivity_times_mean_free_path_along_best_axis_1e-16_ohm_m2": 18.3, "resistivity_times_mean_free_path_along_worst_axis_1e-16_ohm_m2": 22.7}, "ground_state": {"method": "r²SCAN", "program": "dft", "energy_above_hull_meV_per_atom": 55, "magnetic_order": "none"}, "notes_on_the_results": {"notes": ["The plasma frequency is 4.20 eV along a, 4.18 along b and 3.78 along c, with a root mean square of 4.06. On their own k-mesh, these sums have 0.20 states per eV and atom at the Fermi level.", "The resistivity times λ is 18.3 × 10⁻¹⁶ Ω m² along b, 18.5 along a and 22.7 along c, with a harmonic mean of 19.6."]}, "run_times": {"this_property": ["r²SCAN single point with band energies, 8 runs (12 atoms, 320 k-points): from 10 s (bands at 93 k-points) to 28 s (bands at 757 k-points) on 16 vCPUs (AMD EPYC), summing to 2.7 min.", "BoltzTraP2, band interpolation and Boltzmann transport, 4 runs (12 atoms): from 9 s (7 bands, 93 irreducible k-points) to 25 s (8 bands, 1,513 irreducible k-points) on 4 vCPUs (AMD EPYC), summing to 57 s.", "Together these used 47 vCPU-minutes."]}}